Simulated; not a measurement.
{"formula": "Pd3Sn2Te2", "space_group": "P2_1/c", "property": "band gap", "method": {"name": "HSE06, without phonons or spin–orbit coupling, but for the values that name the coupling", "program": "dft", "known_error": "In our tests HSE06 closed several narrow gaps, of up to 0.3 eV, and an optical one of 0.75 eV. A zero can also be false where the real crystal has a lower symmetry."}, "notes": ["The calculation keeps the crystal's symmetry, so it could miss a gap that needs orbitals or charges to order, or atoms to pair."], "structure": {"cell": {"a": 7.023, "b": 6.82, "c": 6.913, "beta": 106.08}, "sites": [["Pd", "2a", 0, 0, 0], ["Pd", "4e", 0.2637, 0.0183, 0.7484], ["Sn", "4e", 0.3829, 0.1462, 0.1365], ["Te", "4e", 0.1479, 0.6546, 0.8709]], "relaxed_in": "r²SCAN", "starting_structure": "a calculated one from the Alexandria database"}, "values": {"band_gap_eV": 0.0, "band_gap_with_spin_orbit_eV": 0.0}, "ground_state": {"method": "r²SCAN", "program": "dft", "energy_above_hull_meV_per_atom": 71, "band_gap_eV": 0.0, "band_gap_with_spin_orbit_eV": 0.0, "magnetic_order": "none"}, "notes_on_the_results": {"notes": ["When HSE06 is made self-consistent with spin–orbit coupling, there is still no gap."]}, "run_times": {"this_property": ["HSE06 single point with band energies (14 atoms, 48 k-points, bands at 10 k-points): 30 s on 16 vCPUs (AMD EPYC).", "HSE06 single point (14 atoms, 48 k-points): 24 s on 16 vCPUs (AMD EPYC).", "r²SCAN+SOC single point with band energies (14 atoms, 90 k-points, with a search for the band edges over many further k-points): 48 s on 16 vCPUs (AMD EPYC).", "HSE06+SOC single point with band energies (14 atoms, 48 k-points, bands at 3 k-points): 12 min on 16 vCPUs (Intel Xeon).", "Together these used 3.7 vCPU-hours."]}}